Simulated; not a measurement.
{"formula": "LaGaAl", "space_group": "C2/m", "property": "electric field gradients and quadrupole couplings", "method": {"name": "r²SCAN", "program": "dft", "known_error": "In our tests on 74 crystals, 83 quadrupole couplings of various elements lay typically 10% from the measured ones, and within 25% four times in five, though small ones can be far off."}, "notes": ["The gradients are for atoms at rest. Vzz is the tensor's principal value of largest size. A coupling is the size of eQVzz/h, for the isotope's tabulated quadrupole moment Q (Stone, IAEA, INDC(NDS)-0833, 2021)."], "caution": "Some of these results are doubtful; see the notes after them.", "structure": {"cell": {"a": 10.926, "b": 4.377, "c": 7.335, "beta": 126.97}, "sites": [["La", "4i", 0.0571, 0, 0.3271], ["Ga", "4i", 0.3086, 0, 0.2443], ["Al", "4i", 0.3488, 0, 0.9145]], "relaxed_in": "r²SCAN", "starting_structure": "a guess, made by putting other elements into another crystal's structure, and relaxing or resizing it with learned potentials"}, "values": {"sites": {"La": {"Vzz_1e21_V_per_m2": 9.85, "asymmetry": 0.31, "isotope": "139La", "quadrupole_coupling_size_MHz": 49.1, "highest_NQR_line_MHz": 10.4}, "Ga": {"Vzz_1e21_V_per_m2": 4.36, "asymmetry": 0.27, "isotope": "69Ga", "quadrupole_coupling_size_MHz": 18.0, "highest_NQR_line_MHz": 9.13}, "Al": {"Vzz_1e21_V_per_m2": 0.83, "asymmetry": 0.11, "Vzz_axis": "along a", "isotope": "27Al", "quadrupole_coupling_size_MHz": 2.95, "highest_NQR_line_MHz": 0.884}}}, "ground_state": {"method": "r²SCAN", "program": "dft", "energy_above_hull_meV_per_atom": 62, "magnetic_order": "none"}, "notes_on_the_results": {"notes": ["By Löwdin's projections, Al's p orbital along the axis of Vzz holds 0.68 electrons, and the two across it 0.73 each on average. These counts move charge from anions to cations, so they compare only between sites with like neighbours, and to about 0.03 electron. In our tests an imbalance of under 0.2 electron followed the gradient poorly.", "At La and Ga, a coarser mesh of k-points may change the gradient by up to a quarter, or by 0.04 × 10²¹ V/m² where it is small.", "The remaining notes are on the crystal's structure and ground state.", "The crystal lies 62 meV per atom above another structure of this formula, one built by analogy with a form of NdGaAl, in space group P-6m2."]}, "run_times": {"this_property": ["r²SCAN single point with electric field gradients, 2 runs (6 atoms): 22 s (1,350 k-points) and 31 s (3,200 k-points) on 16 vCPUs (Intel Xeon).", "r²SCAN single point (6 atoms, 672 k-points): 27 s on 4 vCPUs (Intel Xeon).", "Together these used 16 vCPU-minutes."]}}